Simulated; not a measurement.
{"formula": "SrLaCuTeSe2", "space_group": "Cmcm", "property": "effective masses", "method": {"name": "r²SCAN+rVV10 without spin–orbit coupling or phonons, as the bare bands' conductivity masses, averaged over each edge's carriers at 300 K", "program": "The DFT code and BoltzTraP2 26.3.1", "known_error": "In our tests against HSE06 with spin–orbit coupling, r²SCAN's mean masses were 8% off for the electrons of 12 semiconductors and 13% off for the holes of nine, which were mostly too light."}, "notes": ["A carrier's mass is the harmonic mean over directions.", "The distance to the next band is the least at one k-point, among the states within 0.1 eV of the edge.", "Spin–orbit coupling on its heavy atoms can change the masses markedly.", "Coordinates of k are in the reciprocal axes of the conventional cell.", "The remaining notes are on the crystal's structure and ground state.", "r²SCAN+rVV10 puts Cu's and Ag's filled d levels too high, so such a compound's gap is typically 0.6 to 1.1 eV too narrow, and can close."], "values": {"electron_mass_mₑ": 0.73, "electron_masses_by_direction_mₑ": {"along a": 0.4, "along c": 1.0, "along b": 1.5}, "electron_density_of_states_mass_mₑ": 0.91, "effective_density_of_conduction_states_at_300_K_per_cm3": 2.2e+19, "conduction_bottom_at": "zone-boundary point k = (0, 1, 0)", "distance_to_the_next_conduction_band_eV": 0.24, "hole_mass_mₑ": 0.74, "hole_masses_by_direction_mₑ": {"along a": 0.3, "along c": 1.6, "along b": 35}, "hole_density_of_states_mass_mₑ": 1.7, "effective_density_of_valence_states_at_300_K_per_cm3": 5.3e+19, "valence_top_at": "Γ", "distance_to_the_next_valence_band_eV": 0.06}, "structure": {"cell": {"a": 4.245, "b": 13.887, "c": 11.706}, "sites": [["Sr", "4c", 0, 0.2266, 0.25], ["La", "4a", 0, 0, 0], ["Cu", "4c", 0, 0.5255, 0.25], ["Te", "4c", 0, 0.9103, 0.25], ["Se", "8f", 0, 0.3655, 0.584]], "relaxed_in": "r²SCAN+rVV10", "starting_structure": "a calculated one from the Open Quantum Materials Database"}, "ground_state": {"method": "r²SCAN+rVV10", "program": "dft", "energy_above_hull_meV_per_atom": 55, "magnetic_order": "none"}, "run_times": {"this_property": ["r²SCAN+rVV10 single point with band energies, 5 runs (12 atoms, 24 k-points): from 10 s (bands at 40 k-points) to 28 s (bands at 320 k-points) on 16 vCPUs (AMD EPYC), summing to 97 s.", "BoltzTraP2, band interpolation and Boltzmann transport (12 atoms, 6 bands, 332 irreducible k-points): 5 s on 4 vCPUs (AMD EPYC).", "Together these used 26 vCPU-minutes."]}}